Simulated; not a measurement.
{"formula": "HgZnSe2", "space_group": "Cm", "property": "refractive index and optical absorption", "method": {"name": "r²SCAN+rVV10 by independent particles, moved to HSE06's gap, without excitons, local fields, phonons or spin–orbit coupling", "program": "dft", "known_error": "In our tests on 54 crystals with direct gaps over 1.2 eV, it missed the refractive index measured below the gap by 3% on average, while Abbe numbers were about a quarter too high, and absorption near the edge was often only half the measured."}, "caution": "Some of these results are doubtful; see the notes after them.", "structure": {"cell": {"a": 13.765, "b": 4.132, "c": 7.256, "beta": 99.46}, "sites": [["Hg", "2a", 0, 0, 0], ["Hg", "2a", 0.2434, 0, 0.7274], ["Zn", "2a", 0.4919, 0, 0.4795], ["Zn", "2a", 0.7481, 0, 0.2386], ["Se", "2a", 0.1958, 0, 0.0671], ["Se", "2a", 0.4384, 0, 0.7828], ["Se", "2a", 0.6714, 0, 0.5196], ["Se", "2a", 0.9282, 0, 0.3168]], "relaxed_in": "r²SCAN+rVV10", "starting_structure": "a calculated one from the Alexandria database"}, "values": {"refractive_index_at_long_wavelengths": 2.85, "electronic_permittivity": 8.12, "refractive_index_at_589_nm": 2.99, "refractive_index_at_589_nm_by_polarisation": {"along b": 2.96, "along a": 2.97, "perpendicular to the ab plane": 3.05}, "birefringence_at_long_wavelengths": 0.049, "birefringence_at_589_nm": 0.087, "abbe_number": null, "onset_of_direct_absorption_at_1_per_μm_eV": 0.99, "onset_above_band_gap_eV": 0.09, "onset_of_direct_absorption_at_10_per_μm_eV": 2.35, "direct_absorption_at_589_nm_per_μm": 8.1, "efficiency_of_an_ideal_solar_cell_0.5_μm_thick_by_direct_absorption_percent": 27.5}, "ground_state": {"method": "r²SCAN+rVV10", "program": "dft", "energy_above_hull_meV_per_atom": 23, "magnetic_order": "none"}, "notes_on_the_results": {"notes": ["Every transition is moved up by 0.54 eV, which makes the least direct gap 0.90 eV, as in HSE06. That is also its band gap.", "The transition across r²SCAN+rVV10's least direct gap, at Γ, is allowed: its Kane energy 2|p|²/m is 3.09 eV, as a mean over polarisations. Another strong transition lies only 0.09 eV higher, and isn't counted.", "Some polarisation reaches 1 per μm at 0.92 eV, and at 1.11 eV all of them do, a spread of 0.19 eV. The first polarisation lies along b and the last at 40° from c, 90° apart.", "Up to 8 eV, the mean ε₂, smoothed, has peaks of 8.1 at 3.4 eV and 10 at 6.3 eV.", "Light of 589 nm lies above the direct gap, so the index there is the real part of a complex one, which we haven't tested and which can change fast with the wavelength. The mean index rises by 0.0931 from 656 to 486 nm, for an Abbe number of 21.4, which doesn't count, since the crystal absorbs at or near those wavelengths.", "Sunlight (AM1.5G) offers 52.1 mA/cm² above the band gap of 0.90 eV, of which a film 500 nm thick on a mirror, with no reflection at its front, absorbs 48.7. With only the radiative loss of a perfect absorber with that gap, a film's efficiency would be 27.5%. That is as uncertain as the absorption near the edge.", "The shift exceeds the gap that it corrects, so the strength of the absorption near the edge is uncertain. If p, d or f levels of Hg form a band edge, spin–orbit coupling mixes them, which can shrink the spread between polarisations.", "Spin–orbit coupling, which is left out, narrows the least direct gap by 0.09 eV, and may move the onsets by as much.", "The onsets share the error of HSE06's gap. In our tests on 27 semiconductors to which it gave under 1 eV, HSE06 missed the measured gap by 0.2 eV on average.", "The remaining notes are on the crystal's structure and ground state.", "Another structure of this formula, one from Alexandria in space group I-42d, lies 6 meV per atom below the crystal.", "In r²SCAN+rVV10, a gap as narrow as this crystal's is often half the real one, or less."]}, "run_times": {"this_property": ["HSE06 single point with band energies (8 atoms, 80 k-points, bands at 1 k-point): 56 s on 16 vCPUs (AMD EPYC).", "r²SCAN+rVV10 single point with independent-particle optics, 2 runs (8 atoms, 160 k-points): 56 s (1 k-point for the optics, 11 empty bands) and 15 min (38 empty bands) on 4 vCPUs (AMD EPYC).", "Together these used 77 vCPU-minutes."]}}